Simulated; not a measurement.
{"formula": "Hf2Ni2Cu2InAl", "space_group": "P-4m2", "property": "orbital make-up of the electronic states", "method": {"name": "r²SCAN, with Löwdin's projections of the states", "program": "our DFT code", "known_error": "In our tests on 61 crystals, our DFT code and VASP agreed within 0.05 eV on a centre and 1 point on a share nine times in ten, but another choice of orbitals often changes a share by 10 to 60% of itself, and typically moves a centre by 0.1 eV, or by 0.3 for an early metal's d and 0.7 for a metal's p."}, "notes": ["Our DFT code projects the states on free atoms' orbitals, made orthogonal by Löwdin's method, and our own script averages over energy, so counts and shares are approximate.", "A shell's centre is the mean energy of the middle 80% of its filled states, over all its element's atoms, and its marks are the means around their 10% and 90% points. Its count includes its share of the bonds, so a formally empty shell has one too.", "Energies are from the Fermi level, and states are counted down to −12 eV, or −17 for Hf 5d, In 5s, In 5p and Al 3p. A shell may have gaps between its marks, so its centre is a mean and needn't be a level. Weight in a distant band can pull a mark far out, and the centre too.", "Densities of states are of both spins, and are converged to about 5%, except beside narrow peaks and in dips. Those at the Fermi level are averaged over about 0.1 eV, so beside a steep edge they take in its tail.", "The rest of the states lies in shells that aren't named, such as most elements' outer s, or in no orbital, as between the atoms. Most metals' empty p shells aren't projected on, so their neighbours' counts and shares take in part of that weight.", "These states are calculated without spin–orbit coupling, which would split Hf 5d and In 5p."], "structure": {"cell": {"a": 4.374, "c": 6.204}, "sites": [["Hf", "1a", 0, 0, 0], ["Hf", "1c", 0.5, 0.5, 0.5], ["Ni", "2g", 0, 0.5, 0.2667], ["Cu", "2g", 0, 0.5, 0.734], ["In", "1b", 0.5, 0.5, 0], ["Al", "1d", 0, 0, 0.5]], "relaxed_in": "r²SCAN", "starting_structure": "a calculated one from the Open Quantum Materials Database"}, "values": {"filled_shells": {"Hf 5d": {"electrons_per_atom": 3.3, "centre_eV": -2.68, "lower_mark_eV": -5.8, "upper_mark_eV": -0.4}, "Ni 3d": {"electrons_per_atom": 8.9, "centre_eV": -1.96, "lower_mark_eV": -3.2, "upper_mark_eV": -0.9}, "Cu 3d": {"electrons_per_atom": 9.7, "centre_eV": -3.66, "lower_mark_eV": -4.4, "upper_mark_eV": -2.4}, "In 5s": {"electrons_per_atom": 1.1, "centre_eV": -6.87, "lower_mark_eV": -8.8, "upper_mark_eV": -2.9}, "In 5p": {"electrons_per_atom": 2.7, "centre_eV": -3.32, "lower_mark_eV": -6.3, "upper_mark_eV": -0.7}, "Al 3p": {"electrons_per_atom": 2.7, "centre_eV": -3.29, "lower_mark_eV": -6.1, "upper_mark_eV": -0.6}}, "states_at_the_fermi_level_per_eV_per_atom": 0.39, "mean_states_per_eV_per_atom_in_ranges_from_the_fermi_level": {"−1.5 to 0 eV": 0.67, "−0.3 to 0 eV": 0.56, "0 to 0.3 eV": 0.28, "0 to 1.5 eV": 0.29}, "shares_at_the_fermi_level_percent": {"Hf 5d": 41, "Ni 3d": 27, "Al 3p": 9, "Cu 3d": 8, "In 5p": 6, "the rest": 8}, "states_at_the_fermi_level_per_eV_per_atom_of_its_element": {"Hf 5d": 0.65, "Ni 3d": 0.43, "Cu 3d": 0.13, "In 5s": 0.012, "In 5p": 0.19, "Al 3p": 0.27}}, "ground_state": {"method": "r²SCAN", "program": "our DFT code", "energy_above_hull_meV_per_atom": 17, "magnetic_order": "none"}, "notes_on_the_results": {"notes": ["Within 1.5 eV of the Fermi level the density of states, per eV and atom and averaged over about 0.1 eV, is highest (0.91) at −1.25 eV. It stays above half of that from −1.43 to −0.03 eV. Within 1.5 eV of the Fermi level it is lowest (0.20) at +0.40 eV."]}, "run_times": {"this_property": ["Our DFT code, r²SCAN single point with density of states (8 atoms, 384 k-points, 2,475-point k-mesh for the density of states): 25 s on 16 vCPUs (AMD EPYC)."]}}